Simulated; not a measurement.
{"formula": "Sr2CuWO6", "space_group": "I4/m", "property": "orbital make-up of the electronic states", "method": {"name": "r²SCAN, with Löwdin's projections of the states", "program": "our DFT code", "known_error": "In our tests on 61 crystals, our DFT code and VASP agreed within 0.05 eV on a centre and 1 point on a share nine times in ten, but another choice of orbitals often changes a share by 10 to 60% of itself, and typically moves a centre by 0.1 eV, or by 0.3 for an early metal's d and 0.7 for a metal's p."}, "notes": ["Our DFT code projects the states on free atoms' orbitals, made orthogonal by Löwdin's method, and our own script averages over energy, so counts and shares are approximate.", "A shell's centre is the mean energy of the middle 80% of its filled states, over all its element's atoms, and its marks are the means around their 10% and 90% points. Its count includes its share of the bonds, so a formally empty shell has one too.", "What a shell has below the lowest energy that is counted, as in the 2s bands of N, O and F, is left out, so its count can be short.", "Energies are from the valence-band top, and states are counted down to −12 eV. A shell may have gaps between its marks, so its centre is a mean and needn't be a level. Weight in a distant band can pull a mark far out, and the centre too.", "The shares of the highest filled and the lowest empty state are means over any states that are degenerate with them. Those within 0.3 eV can differ, since a flatter band nearby can outweigh that state.", "The rest of the states lies in shells that aren't named, such as most elements' outer s, or in no orbital, as between the atoms. Most metals' empty p shells aren't projected on, so their neighbours' counts and shares take in part of that weight.", "The empty d shell of Sr is projected on for the shares, and not for the counts.", "The d shell of Sr is wide enough to take in part of the neighbours' states, so its weight in the filled states can be too high.", "These states are calculated without spin–orbit coupling, which would split W 5d.", "The remaining notes are on the crystal's structure and ground state.", "r²SCAN can choose the wrong magnetic order, or give one to a crystal that really has none."], "caution": "The crystal's structure or ground state is in some doubt; see the notes after the results.", "structure": {"cell": {"a": 5.391, "c": 8.543}, "sites": [["Sr", "4d", 0, 0.5, 0.25], ["Cu", "2a", 0, 0, 0], ["W", "2b", 0, 0, 0.5], ["O", "4e", 0, 0, 0.2753], ["O", "8h", 0.2062, 0.3, 0]], "relaxed_in": "r²SCAN", "starting_structure": "a measured one from the Crystallography Open Database"}, "values": {"filled_shells": {"Cu 3d": {"electrons_per_atom": 9.2, "centre_eV": -2.24, "lower_mark_eV": -4.7, "upper_mark_eV": -0.6}, "W 5d": {"electrons_per_atom": 3.1, "centre_eV": -5.22, "lower_mark_eV": -6.3, "upper_mark_eV": -3.4}, "O 2p": {"electrons_per_atom": 5.1, "centre_eV": -3.19, "lower_mark_eV": -5.7, "upper_mark_eV": -1.2}}, "shares_within_0.3_eV_of_the_valence_band_top_percent": {"Cu 3d": 59, "O 2p": 36, "W 5d": 1, "the rest": 4}, "shares_within_0.3_eV_of_the_conduction_band_bottom_percent": {"Cu 3d": 61, "O 2p": 27, "W 5d": 6, "Sr 4d": 1, "the rest": 6}, "shares_of_the_highest_filled_state_percent": {"Cu 3d": 56, "O 2p": 40, "the rest": 4}, "shares_of_the_lowest_empty_state_percent": {"Cu 3d": 61, "O 2p": 24, "W 5d": 9, "the rest": 6}}, "ground_state": {"method": "r²SCAN", "program": "our DFT code", "energy_above_hull_meV_per_atom": 24, "magnetic_order": "antiferromagnetic"}, "notes_on_the_results": {"notes": ["The remaining notes are on the crystal's structure and ground state.", "Learned potentials relaxed some other structures of this formula and put them higher, and DFT didn't calculate them, so one may still be lower.", "Without a U, the gap in r²SCAN of a compound with moments on an open d shell can be several times too narrow."]}, "run_times": {"this_property": ["Our DFT code, r²SCAN single point with density of states, 2 runs (20 atoms, 90 k-points, 792-point k-mesh for the density of states, spin-polarised): 3.0 to 3.1 min each on 16 vCPUs (AMD EPYC).", "Of these, the runs added for the analysis of the shells used 48 vCPU-minutes.", "Of these, the runs added for the analysis of the band edges used 50 vCPU-minutes."]}}